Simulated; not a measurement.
{"formula": "K3Ac2PuO6", "space_group": "C2/m", "property": "relaxed structure and formation energy", "method": {"name": "r²SCAN", "program": "dft", "known_error": "On compounds of Pa to Cm in our tests, with or without rVV10, it missed over 50 measured formation enthalpies by 0.07 to 0.08 eV per atom and 147 volumes by 2.2% on average."}, "notes": ["A learned potential took the relaxation's first steps, and DFT finished it. No distortion of lower symmetry was looked for, except any that an order of spins or orbitals brings, so the crystal may be unstable against one.", "The values with spin–orbit coupling rest on a further run, with no atom moved and the spins started along c. All the others leave it out. With Pa to Cm we haven't tested the coupling's effect on the formation energy against measurement, and it can differ much between functionals and between programs.", "The hull is built from a list of measured and predicted phases of these elements, in the same method. Most of those were relaxed by a learned potential and then loosely by DFT, which in a few left the potential's cell as it was.", "In our tests the cohesive energies of Th to Cm missed by up to 1 eV per atom.", "The density takes Pu's mass number as 244.", "A label such as K1 counts that element's sites, in the structure's order.", "The formation energy is relative to bcc K, fcc Ac, distorted δ-Pu (not its usual form, antiferromagnetic in r²SCAN, unlike the real metal) and O₂ molecules.", "Our list of phases has no other structure of this formula, so none was compared.", "A partly filled 5f shell has several states in r²SCAN, and a calculation can end in one that is up to 0.1 eV per atom above the lowest, with another gap and another ranking of the magnetic orders.", "The moments on plutonium are the spins alone, without the orbital moment, which opposes the spin and is usually as large or larger. The real moments on plutonium, and their order, may be quite different, or they may vanish. With five 5f electrons plutonium's real moment is about 1 μB at most, and with six it is zero, so a larger spin here doesn't mean a larger real moment.", "Actinium and plutonium have no stable isotopes, so this crystal is radioactive.", "Its gap is called direct or indirect in the zone of the magnetic cell, which is twice as large as the crystal's primitive cell and folds its bands. r²SCAN puts the filled 5f levels of plutonium too high and the empty ones too low, so the real gap may be much wider than r²SCAN's, as it was by 1.5 to 2 eV in our tests of three dioxides.", "With spin–orbit coupling a gap in r²SCAN is usually too narrow, so it needn't be nearer the real one than the gap without.", "r²SCAN can choose the wrong magnetic order, or give one to a crystal that really has none."], "caution": "Some of these results are doubtful; see the notes after them.", "values": {"formation_energy_eV_per_atom": -2.748, "energy_above_hull_meV_per_atom": 31, "cohesive_energy_eV_per_atom": 5.24, "band_gap_eV": 1.0, "gap_is_direct": true, "least_direct_gap_eV": 1.0, "density_g_per_cm3": 6.57, "volume_Å3_per_atom": 19.2, "magnetic_order": "antiferromagnetic", "kind_of_order_is_decided_in_this_method": false, "net_moment_μB_per_formula_unit": 0.0, "formation_energy_with_spin_orbit_eV_per_atom": -2.742, "band_gap_with_spin_orbit_eV": 0.77, "dimensions_of_bonding": 3, "is_polar": false, "nearest_neighbours_Å": {"Pu–O": 2.4, "Ac–O": 2.53, "K–O": 2.81}, "neighbours": {"K1": "6 O (4 at 2.85 and 2 at 2.96 Å) [KO₆ octahedron, angles 78 to 102°]", "K2": "6 O (2 at 2.81, 2 at 2.86 and 2 at 3.01 Å) [KO₆ octahedron, angles 79 to 100°]", "Ac": "6 O (2 at 2.53 and 4 at 2.54 Å) [AcO₆ octahedron, angles 78 to 99°]", "Pu": "6 O (4 at 2.40 and 2 at 2.42 Å) [PuO₆ octahedron, angles 83 to 97°]", "O1": "1 Pu at 2.42 Å, 2 Ac at 2.53 Å and 3 K (2 at 2.81 and 1 at 2.96 Å)", "O2": "1 Pu at 2.40 Å, 2 Ac at 2.54 Å and 3 K (1 at 2.85, 1 at 2.86 and 1 at 3.01 Å)"}, "shortest_distances_of_other_pairs_Å": {"K–K": 3.64, "Ac–Pu": 3.76, "Ac–Ac": 3.76, "K–Pu": 3.78, "K–Ac": 3.81}, "lowest_mixture_of_other_formulas": [{"formula": "K2PuO3", "space_group": "C2/c", "share_of_atoms": 0.5, "formation_energy_eV_per_atom": -2.559, "structure_is_by_analogy": true}, {"formula": "Ac2O3", "space_group": "P-3m1", "share_of_atoms": 0.417, "formation_energy_eV_per_atom": -3.6, "structure_is_from": "the Materials Project"}, {"formula": "K", "share_of_atoms": 0.083}], "energy_above_that_mixture_meV_per_atom": 31}, "structure": {"cell": {"a": 6.538, "b": 11.283, "c": 6.619, "beta": 109.3}, "sites": [["K", "2a", 0, 0, 0], ["K", "4g", 0, 0.3389, 0], ["Ac", "4h", 0, 0.1667, 0.5], ["Pu", "2d", 0, 0.5, 0.5], ["O", "4i", 0.2455, 0, 0.6953], ["O", "8j", 0.2242, 0.3413, 0.695]], "relaxed_in": "r²SCAN", "before_relaxation": {"source": "a calculated one from the Alexandria database", "space_group": "C2/m", "cell": {"a": 6.539, "b": 11.336, "c": 6.695, "beta": 108.89}, "sites": [["K", "2a", 0, 0, 0], ["K", "4g", 0, 0.3395, 0], ["Ac", "4h", 0, 0.167, 0.5], ["Pu", "2d", 0, 0.5, 0.5], ["O", "4i", 0.2466, 0, 0.6916], ["O", "8j", 0.2221, 0.3418, 0.6927]]}}, "notes_on_the_results": {"notes": ["Through its 6 O, Ac shares edges with 3 Ac and 3 Pu. Through its 6 O, Pu shares edges with 6 Ac. That count leaves out K.", "The magnetic order is undecided, since the lowest states are too close to rank with confidence.", "The gap depends on the order: in r²SCAN and on the same k-points, another state, with a net moment of 5.0 μB per formula unit, has a gap that is 0.10 eV narrower."]}, "run_times": {"relaxation_and_ground_state": ["The learned potential PET-OMat, first guess at the structure, which DFT may not use (12 atoms): 14 s on 4 vCPUs (Intel Xeon).", "r²SCAN single point, 5 runs (12 atoms, spin-polarised): from 39 s (84 k-points, light settings) to 61 s (96 k-points, light settings) on 4 vCPUs (Intel Xeon), summing to 4.7 min.", "r²SCAN single point, 9 runs (spin-polarised): from 11 s (12 atoms, 128 k-points, light settings) to 2.0 min (24 atoms, 96 k-points) on 16 vCPUs, summing to 6.8 min.", "r²SCAN relaxation (12 atoms, 100 k-points, spin-polarised, 7 steps): 97 s on 16 vCPUs (Intel Xeon).", "r²SCAN single point with band energies, 3 runs (24 atoms, spin-polarised): from 79 s (32 k-points, bands at 11 k-points) to 3.9 min (96 k-points, bands at 132 k-points) on 16 vCPUs (Intel Xeon), summing to 8.9 min.", "r²SCAN+SOC single point with band energies, 2 runs (24 atoms, 32 k-points): 7.6 min (bands at 11 k-points) and 39 min (with a search for the band edges over many further k-points) on 16 vCPUs.", "Together these used 17 vCPU-hours."]}}